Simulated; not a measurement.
{"formula": "Si3N4", "space_group": "P6_3/m", "property": "point defect", "of": {"defect": "Ti on Si's site"}, "method": {"name": "r²SCAN supercell at one k-point, searched from several starting structures in PBEsol, corrected for its size, and set against HSE06's band edges, with the energies of the states that are stable or nearly so from a larger supercell of 168 atoms", "program": "VASP 6.6.1, with our DFT code for the band edges and the permittivity, and pydefect 0.10.1 for the correction", "known_error": "This sort of defect wasn't checked systematically, but donors' levels deeper than 0.1 eV were 0.4 eV from measured ones on average, and anion vacancies' 0.6 eV; formation energies were 0.5 eV off for Schottky and Frenkel pairs, nearly all in halides, and a like calculation of neutral oxygen vacancies was 0.8 eV off; those tests had no larger supercell."}, "notes": ["Where Ti has a partly filled d or f shell, its levels are less sure, since r²SCAN misplaces such a shell.", "The remaining notes are on the crystal's structure and ground state.", "The gap in r²SCAN is typically 20 to 30% too narrow, by our tests."], "caution": "Some of these results are doubtful; see the notes after them.", "structure": {"cell": {"a": 7.606, "c": 2.906}, "sites": [["Si", "6h", 0.1755, 0.4061, 0.25], ["N", "2c", "1/3", "2/3", 0.25], ["N", "6h", 0.3303, 0.2991, 0.25]], "relaxed_in": "r²SCAN", "starting_structure": "a measured one from the Crystallography Open Database"}, "values": {"host_band_gap_eV": 5.77, "stable_charges": [0, -1, -2], "transition_levels": [{"charges": "0/-1", "above_valence_band_eV": 3.9, "below_conduction_band_eV": 1.87}, {"charges": "-1/-2", "above_valence_band_eV": 5.44, "below_conduction_band_eV": 0.33}], "formation_energy_with_fermi_level_at_valence_band_top_eV": {"0": 1.47, "-1": 5.37, "-2": 10.8, "-3": 16.82, "-4": 22.72}, "formation_energy_with_fermi_level_in_mid_gap_eV": 1.47, "growth_for_these_energies": {"favours_the_defect": "most", "chemical_potentials_from_elements_at_0_K_eV": {"Ti": -2.85, "Si": -1.62}, "in_equilibrium_with": ["N₂ gas at 1000 K and 1 bar", "solid TiN from the Materials Project"]}, "unpaired_electrons": {"0": 0, "-1": 1, "-2": 0}, "capture_of_a_carrier": {"charge_before": -1, "captures": "hole", "zero_phonon_line_eV": 3.9, "relaxation_energy_eV": 0.76, "mean_phonon_energy_meV": 103, "huang_rhys_factor": 7.4, "classical_barrier_to_nonradiative_capture_eV": 3.27, "emission_peak_if_radiative_eV": 3.14, "emission_width_at_300_K_eV": 0.67}}, "ground_state": {"method": "r²SCAN", "program": "our DFT code", "energy_above_hull_meV_per_atom": 0, "magnetic_order": "none"}, "notes_on_the_results": {"notes": ["Charges from +2 to −4 were calculated, in a supercell of 84 atoms whose images lie 9.6 Å apart. There, at one mean-value k-point, away from Γ, VASP relaxed 35 defect structures with PBEsol, and then, with r²SCAN, the best at each charge that the defect held. A relaxation stops, often at its first step in the second functional, once it is predicted to gain under 4 meV more in the first or 8 meV in the second, and that gain is counted. One that runs out of steps may have up to 50 meV left. The size correction (after Kumagai and Oba) uses a static permittivity of 7.7.", "Aligned by the mean electrostatic potential, HSE06's valence-band top lies 0.68 eV below r²SCAN's, and its conduction-band bottom 0.11 eV above r²SCAN's, whose gap is 4.98 eV with the supercell's settings. Unless it is said below, a deep level stays put while those edges move, so its depth changes by that edge's shift.", "With r²SCAN, VASP also relaxed the states that are stable or nearly so in a larger supercell, of 168 atoms whose images lie 13.2 Å apart, and corrected them likewise. That changed their energies by −0.01 eV at +1 with the hole trapped, −0.02 eV at 0, −0.03 eV at −1, −0.01 eV at −2, −0.01 eV at −3 and +0.24 eV at −4. The results include those changes, while the structures, the relaxation that follows a capture and any other state's energy are the first cell's. Counting from the valence-band top, the first cell alone gave (+1/0) at 0.19 eV; (0/−1) at 3.91 eV; (−1/−2) at 5.42 eV. Not all of that is settled.", "At a charge of 0, it has 4 N at 1.89 Å, where Si had 4 N at 1.73 Å. At a charge of −1, with one unpaired electron and 90% of the atoms' spin on one Ti, it has 4 N at 1.93 to 2.00 Å, where Si had 4 N at 1.73 Å. At a charge of −2, it has 4 N at 1.91 to 2.06 Å, where Si had 4 N at 1.73 Å, and lies 0.3 Å off the site. At a charge of +1 the defect has the localised hole. It is shared by two N, which close from 2.89 to 2.72 Å and hold 46% and 27% of its orbital.", "At a charge of −4 it or the atoms near it can rearrange, but the best such structure that was found misses being stable by 0.38 eV where it comes nearest: it has 4 N at 2.00 to 2.22 Å, where Si had 4 N at 1.73 Å, and lies 0.5 Å off the site, and one N atom has moved 0.9 Å off its site.", "At a charge of −1 the defect can capture a hole from the valence-band top, which frees 3.90 eV. The atoms then move, by 1.1 amu^½ Å in mass-weighted distance, and give 0.76 eV to phonons, so the emission peaks at 3.14 eV. Of that relaxation, 0.24 eV is the correction for the cell's size, mostly for the ions' polarisation beyond it. The motion and its forces are only those within the cell. By the forces that set off that motion, the phonons' mean energy is 103 meV, and so the Huang–Rhys factor is 7.4. That makes the band 0.66 eV wide at half its height in the cold, and 0.67 eV at 300 K. The two states' parabolas cross 3.3 eV up, which is the classical barrier to capture without light. Any error in HSE06's gap passes into these energies. Stiff modes rule the phonons' mean energy, so the Huang–Rhys factor is a lower bound. The hole is taken from its band's edge, though by this method it first traps itself in this crystal, by 0.16 eV, which would lower the zero-phonon line by as much. In our tests in GaN, this method's emission peaks were 0.15 to 0.9 eV too low.", "A hole traps itself beside it by 0.18 eV, and in the perfect crystal by 0.16 eV, so the defect hardly binds it, and the energy and levels at a charge of +1 aren't counted.", "These numbers aren't settled, and are only for information. With the Fermi level at the valence-band top, the formation energy came out at 4.50 eV at a charge of +2 and 1.29 eV at +1. A localised carrier's energy is from an orbital of the distorted cell without it, and moves with its band edge from r²SCAN to HSE06. Counted from the valence-band top, the runs put the level (+1/0) at 0.18 eV.", "N₂ is taken as no richer than at 1000 K and 1 bar, and all else is at 0 K. With the Fermi level less than 0.40 eV below the conduction-band bottom its energy is below zero, so it would form until it had pushed the Fermi level back.", "The size correction reaches 3.4 eV in the first supercell, so the energy at a charge of −3 and −4 is less sure. By this method, the last electron at a charge of −2 is bound hardly more deeply, if at all, than one that traps itself in the perfect crystal, which gains perhaps 0.28 eV with its self-interaction avoided. So it may belong or pass to the host, and that charge may not be stable. An electron that might trap itself beside it wasn't sought. Only the nearest neighbours are listed, so longer bonds may be left out. HSE06 often makes so wide a gap too narrow, by a few tenths of an eV or, in the widest, by over 2 eV, so levels may lie further from one edge or both than is given, and one just inside the true gap may be missed. The edges' error also passes into the formation energies of charged states, and of those with a shallow or localised carrier."]}, "run_times": {"this_property": ["Our DFT code, r²SCAN single point (14 atoms, 72 k-points): 5 s on 4 vCPUs (AMD EPYC).", "Our DFT code, HSE06 single point with band energies (14 atoms, 63 k-points, bands at 6 k-points): 34 s on 16 vCPUs (AMD EPYC).", "Our DFT code, r²SCAN single point with band energies (14 atoms, 160 k-points, bands at 4 k-points): 6 s on 4 vCPUs (AMD EPYC).", "Our DFT code, r²SCAN DFPT Γ-point phonons, permittivity and Born charges with their ground state (14 atoms, 72 k-points, 72-point k-mesh for the density and further k-points of its own for the field's response): 18 s on 16 vCPUs (AMD EPYC).", "pydefect, finite-size charge corrections, 50 runs: 2 to 5 s each on 4 vCPUs, summing to 2.2 min.", "Its runs, timed or not, include those on the perfect crystal, and any on an element, but not those behind its hull of competing phases."]}}